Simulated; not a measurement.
{"formula": "Ba2ZnSn", "space_group": "P2_1/m", "property": "plasma frequency and Fermi velocity", "method": {"name": "r²SCAN", "program": "The DFT code and BoltzTraP2 26.3.1", "known_error": "In our tests on 28 metals, its plasma frequencies missed the measured ones by 13% in the median and were mostly too high, most of all in the magnets Fe and FeSn, at 1.7 and 2.6 times the measured."}, "notes": ["BoltzTraP2 interpolated the bands from 3808 irreducible k-points. The sums over the Fermi surface are at 300 K, without spin–orbit coupling. The plasma frequency is Drude's, unscreened. All electrons are taken to have one mean free path λ, which isn't calculated. Correlations that make electrons heavier are left out."], "caution": "Some of these results are doubtful; see the notes after them.", "values": {"plasma_frequency_eV": 0.76, "rms_fermi_velocity_1e5_m_per_s": 2.31, "resistivity_times_mean_free_path_1e-16_ohm_m2": 217, "lowest_plasma_frequency_eV": 0.56, "highest_plasma_frequency_eV": 1.02, "resistivity_times_mean_free_path_along_best_axis_1e-16_ohm_m2": 130, "resistivity_times_mean_free_path_along_worst_axis_1e-16_ohm_m2": 346}, "structure": {"cell": {"a": 7.096, "b": 4.823, "c": 9.502, "beta": 109.67}, "sites": [["Ba", "2e", 0.2117, 0.25, 0.4178], ["Ba", "2e", 0.2232, 0.25, 0.9397], ["Zn", "2e", 0.6145, 0.25, 0.778], ["Sn", "2e", 0.6388, 0.25, 0.2858]], "relaxed_in": "r²SCAN", "starting_structure": "a calculated one from the Alexandria database"}, "ground_state": {"method": "r²SCAN", "program": "dft", "energy_above_hull_meV_per_atom": 86, "magnetic_order": "none"}, "notes_on_the_results": {"notes": ["The plasma frequency is 1.02 eV at 8° from the normal to the ab plane, 0.60 at 8° from a and 0.56 along b, with a root mean square of 0.76. On their own k-mesh, these sums have 0.16 states per eV and atom at the Fermi level.", "The resistivity times λ is 130 × 10⁻¹⁶ Ω m² at 7° from the normal to the ab plane, 306 at 7° from a and 346 along b, with a harmonic mean of 217.", "In this method it has few carriers, whose number rests on a slight overlap of the bands, so these figures are only rough.", "The remaining notes are on the crystal's structure and ground state.", "The ground state's bands, in r²SCAN, touch or overlap only slightly, and that functional can close a real gap."]}, "run_times": {"this_property": ["r²SCAN single point with band energies, 10 runs (8 atoms, 144 k-points): from 11 s (bands at 320 k-points) to 91 s (bands at 1,904 k-points) on 16 vCPUs, summing to 5.6 min.", "BoltzTraP2, band interpolation and Boltzmann transport, 4 runs (8 atoms, 6 bands): from 4 s (72 irreducible k-points) to 12 s (1,395 irreducible k-points) on 4 vCPUs (AMD EPYC), summing to 24 s.", "BoltzTraP2, band interpolation and Boltzmann transport (8 atoms, 6 bands, 3,808 irreducible k-points): 31 s on 32 vCPUs (AMD EPYC).", "Together these used 1.8 vCPU-hours."]}}